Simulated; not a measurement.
{"molecule": "HfCpF", "what": "The cross section and rate for the ionisation of (cyclopentadienyl)fluorohafnium by electrons, with its polarisability, in the gas", "formula": "C5H5FHf", "ligands": {"Cp": "cyclopentadienyl"}, "about": "Each species is calculated as one molecule in vacuum, in its lowest form found. Molecules are chosen to fill series, and some have never been made.", "series": ["The ions of MCpF, in the gas", "The ions of HfFX, in the gas", "The ions of HfCpX, in the gas", "The ions of HfCpₙF, in the gas", "The ions of HfCp₂₋ₙFₙ, in the gas", "The ions of HfCpFₙ, in the gas"], "method": {"structure": "The lowest form found of the neutral, a singlet, from starts that the learned potential OrbMol-v2 proposed. It was relaxed in ωB97X-D3(BJ), in PySCF.", "cross_section": "The binary-encounter-Bethe (BEB) model of Kim and Rudd (Phys. Rev. A 50, 3954), a formula with no fitted constant, on the binding and kinetic energies of Hartree–Fock orbitals from PySCF 2.15.1. Those are in def2-TZVP. The level with the largest share (96%) of the orbital that ωB97X-D3(BJ)'s ion lacks is moved to ωB97M-V's vertical ionisation energy, as is any that lies above that, and the others keep Hartree–Fock's energies, which are often too deep. The rates depend strongly on those levels, so they're rougher than the peak. It's the total over all the ions that a collision gives, but leaves out excitation followed by autoionisation. Orbitals of like energies are listed together. Atoms beyond Ne have that basis uncontracted, and SBKJC core potentials, after Huo and Kim (Chem. Phys. Lett. 319, 576). Ionisation from those cores is left out.", "on_G₀W₀'s_levels": "The same sum, on ωB97X-D3(BJ)'s orbitals in that basis, with their binding energies from PySCF's G₀W₀ (density-fitted, by analytic continuation), and with no level moved. Each estimates a band of the photoelectron spectrum, without spin–orbit coupling, though beyond about 20 eV a real band often breaks up into satellites. Levels that DFT puts deeper than 40 eV only keep DFT's energies, and are marked so. A level's make-up is Löwdin's, in the free atoms' orbitals. Each spin has levels of its own, which only roughly stand for the ion's multiplets.", "dipole_and_polarisability": "ωB97M-V without its VV10 term, in PySCF, with all electrons in x2c-TZVPPall and diffuse functions. The polarisability is the electronic part alone, from the dipole in small static fields."}, "checks_against_measurements": ["On 1 measured peak cross section of a transition metal's compound, BEB on Hartree–Fock's levels is off by 0.30 Å² (2.0%), but that is too few to judge. BEB on G₀W₀'s levels is off by 9.7%.", "The rates, and the cross sections away from the peak, aren't checked.", "On 23 measured first photoelectron bands of transition metals' compounds (mostly closed shells), G₀W₀ is off by a mean of 0.25 eV (2.6%) and at most 0.7 eV, which passes the limit of 5% that was set beforehand. Their deeper levels aren't checked.", "On 16 measured polarisabilities (of hydrides, halides, three metallocenes and OsO4), ωB97M-V is off by a mean of 0.31 Å³ (3.6%), which passes the limit of 6% that was set beforehand, as do its trends. It had no case like this one, so this counts as unchecked."], "doubts": ["Some of these results are doubtful; see the notes after them."], "vertical_ionisation_energy_eV": {"ωB97M-V": 6.94, "PBE0-D3(BJ)": 6.93, "r²SCAN-D4": 6.86, "B2GP-PLYP-D3(BJ)": 6.93, "CCSD(T)": 6.78}, "Hartree–Fock_orbitals_[binding_eV,kinetic_eV,electrons]": [[6.9, 23.1, 2, "moved to the ionisation energy"], [9.6, 28.9, 4], [14.8, 36.5, 6], [15.5, 36.1, 4], [16.0, 77.4, 4], [16.9, 72.6, 2], [19.8, 26.2, 2], [20.6, 35.8, 4], [26.7, 41.4, 4], [32.4, 39.1, 2], [39.7, 99.8, 2], [43.8, 44.4, 2], [44.8, 42.7, 2], [45.4, 49.3, 2], [81.1, 33.1, 2], [306.0, 435.9, 10], [713.5, 1013.4, 2]], "BEB_cross_section_Å²": {"8 eV": 0.413, "10 eV": 1.29, "12 eV": 2.55, "15 eV": 4.11, "20 eV": 7.18, "30 eV": 11.7, "50 eV": 15.3, "70 eV": 16.1, "100 eV": 15.7, "200 eV": 12.5, "500 eV": 7.44, "1000 eV": 4.54}, "its_peak": {"eV": 73, "Å²": 16.1}, "BEB_rate_coefficient_for_Maxwellian_electrons_m³_per_s": {"kT = 2 eV": {"value": 1.5e-15, "with_the_methods'_highest_and_lowest_ionisation_energies": [1.5e-15, 1.6e-15]}, "kT = 3 eV": {"value": 7.3e-15, "with_the_methods'_highest_and_lowest_ionisation_energies": [7.3e-15, 7.7e-15]}, "kT = 5 eV": {"value": 3.2e-14, "with_the_methods'_highest_and_lowest_ionisation_energies": [3.2e-14, 3.3e-14]}, "kT = 10 eV": {"value": 1.3e-13, "with_the_methods'_highest_and_lowest_ionisation_energies": [1.3e-13, 1.3e-13]}}, "on_G₀W₀'s_levels": {"G₀W₀_levels_[binding_eV,kinetic_eV,electrons,make-up]": [[6.5, 21.7, 2, "50% Hf 6s, 45% Hf 5d"], [9.6, 31.3, 4, "88% C 2p"], [13.7, 40.6, 4, "72% C 2p"], [13.7, 65.1, 2, "59% F 2p, 32% C 2p"], [13.9, 75.0, 4, "82% F 2p"], [14.3, 36.5, 4, "68% C 2p, 26% H 1s"], [14.7, 44.2, 2, "58% C 2p, 30% F 2p"], [18.1, 26.6, 2, "56% C 2p, 29% H 1s"], [18.5, 36.7, 4, "49% C 2p, 25% C 2s"], [23.1, 42.2, 4, "54% C 2s, 29% C 2p"], [27.5, 39.8, 2, "62% C 2s, 24% C 2p"], [34.2, 106.2, 2, "86% F 2s"], [41.2, 43.9, 6, "96% Hf 5p", "DFT's"], [73.4, 33.7, 2, "98% Hf 5s", "DFT's"], [280.1, 435.4, 10, "99% C 1s", "DFT's"], [672.3, 1012.9, 2, "100% F 1s", "DFT's"]], "BEB_cross_section_Å²": {"8 eV": 0.684, "10 eV": 1.67, "12 eV": 2.96, "15 eV": 4.88, "20 eV": 8.54, "30 eV": 13.6, "50 eV": 17.5, "70 eV": 18.2, "100 eV": 17.6, "200 eV": 14.0, "500 eV": 8.24, "1000 eV": 5.01}, "its_peak": {"eV": 71, "Å²": 18.2}, "BEB_rate_coefficient_for_Maxwellian_electrons_m³_per_s": {"kT = 2 eV": 1.9e-15, "kT = 3 eV": 9e-15, "kT = 5 eV": 3.8e-14, "kT = 10 eV": 1.5e-13}, "agreement": "Its first level, at 6.55 eV, is 4% below ωB97M-V's vertical ionisation energy without its spin–orbit shift. Its peak is 13% above that on Hartree–Fock's levels, and its rate at kT = 3 eV is 24% above theirs."}, "in_ωB97M-V": {"dipole_moment_D": 3.08, "mean_polarisability_Å³": 16.1}, "atoms_in_ωB97X-D3(BJ)_Å": "Hf 0.000 0.000 0.000; C -1.036 -0.909 -2.129; C -1.524 0.405 -1.961; C -2.337 0.424 -0.803; C -2.347 -0.881 -0.259; C -1.544 -1.702 -1.079; H -0.381 -1.247 -2.919; H -1.316 1.247 -2.605; H -2.865 1.280 -0.411; H -2.879 -1.196 0.627; H -1.344 -2.753 -0.924; F 1.508 0.498 1.090", "notes_on_the_results": {"doubts": ["In ωB97M-V, HfCpF is a mixture of spins (⟨S²⟩ is 0.41, against 0.00 for a pure singlet), and no energy is corrected for that.", "The lowest state of HfCpF⁺ at the neutral's structure differs from the neutral's by more than one electron's orbital, so a spectrum's first strong band may be another's."]}, "run_times": ["ωB97X-D3(BJ) relaxations of a neutral species, with its vibrations, and its single points in four functionals and with spin–orbit coupling, and its ions at that structure, its Hartree–Fock orbitals and its dipole in small fields, in PySCF (12 atoms): 2,050 s on 8 vCPUs (AMD EPYC).", "ωB97X-D3(BJ) single points of a neutral and its cation, with the neutral's Hartree–Fock orbitals and G0W0 levels, in PySCF (12 atoms): 381 s on 8 vCPUs (AMD EPYC)."]}